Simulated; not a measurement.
{"formula": "IrAl2", "space_group": "Pnma", "property": "electric field gradients and quadrupole couplings", "method": {"name": "r²SCAN", "program": "our DFT code", "known_error": "These runs use's own PAW data, which differ from the ground state's."}, "notes": ["The gradients are for atoms at rest. Vzz is the tensor's principal value of largest size. A coupling is the size of eQVzz/h, for the isotope's tabulated quadrupole moment Q (Stone, IAEA, INDC(NDS)-0833, 2021). A site's number counts its element's sites in the structure's order.", "Spin–orbit coupling is left out, which can move the gradients at and beside Ir. In our tests it moved some heavy elements' by next to nothing, and Bi's in Bi₂Se₃ by over half."], "caution": "Some of these results are doubtful; see the notes after them.", "structure": {"cell": {"a": 5.657, "b": 3.881, "c": 8.061}, "sites": [["Ir", "4c", 0.2487, 0.25, 0.1632], ["Al", "4c", 0.3477, 0.25, 0.4699], ["Al", "4c", 0.4398, 0.25, 0.8499]], "relaxed_in": "r²SCAN", "starting_structure": "a calculated one from the Open Quantum Materials Database"}, "values": {"sites": {"Ir": {"Vzz_1e21_V_per_m2": -24.8, "asymmetry": 0.1, "Vzz_axis": "along c (towards a neighbouring Al)", "isotope": "191Ir", "quadrupole_coupling_size_MHz": 490, "highest_NQR_line_MHz": 245}, "Al1": {"Vzz_1e21_V_per_m2": -2.17, "asymmetry": 0.9, "isotope": "27Al", "quadrupole_coupling_size_MHz": 7.69, "highest_NQR_line_MHz": 2.07}, "Al2": {"Vzz_1e21_V_per_m2": -1.52, "asymmetry": 0.25, "isotope": "27Al", "quadrupole_coupling_size_MHz": 5.38, "highest_NQR_line_MHz": 1.59}}}, "ground_state": {"method": "r²SCAN", "program": "our DFT code", "energy_above_hull_meV_per_atom": 38, "magnetic_order": "none"}, "repeats": [{"of": "a calculation of field gradients", "report": ["Electric field gradients at Ir, by VASP in r²SCAN, for the crystal at rest. Vzz is the tensor's principal value of largest size, in 10²¹ V/m², and η its asymmetry. C_Q is the size of eQVzz/h, for ¹⁹¹Ir, which has spin 3/2 and Q = +816 mb. Every atom is held where it was in our DFT code's calculation of the field gradients.", "Ir: Vzz = −27.1 along c (towards a neighbouring Al) and η = 0.16, so ¹⁹¹Ir has C_Q = 535 MHz and its NQR line at 269 MHz.", "Vzz at other sites: Al1 −1.99 (with η = 0.89, so of unsure sign), Al2 −1.43.", "Spin–orbit coupling is left out, which can move the gradients at and beside Ir.", "The number of sites follows from the structure, which the repeat holds, so it isn't checked.", "In our repeats of about 150 crystals, VASP's gradients of over 10²¹ V/m² at Os to Hg differed in size from those of our DFT code by a median 19%, and were the larger four times in five."]}], "notes_on_the_results": {"notes": ["Among the atoms of Ir, Vzz lies along 2 different directions.", "By Löwdin's projections in our DFT code, Ir's d orbitals hold 8.21 electrons, and dxy + dx²−y² − (dxz + dyz)/2 − dz² is +0.01, with z along the axis of Vzz. These counts move charge from anions to cations, so they compare only between sites with like neighbours, and to about 0.03 electron. A positive imbalance makes Vzz more positive, but uneven p orbitals, which aren't counted, often outweigh it.", "The gradient at Ir is less sure than the known error says.", "At Al1 and Al2, a coarser mesh of k-points may change the gradient by up to a quarter, or by 0.04 × 10²¹ V/m² where it is small.", "Where the asymmetry is near 1, Vzz's sign and axis say little.", "The remaining notes are on the crystal's structure and ground state.", "The crystal lies 38 meV per atom above another structure of this formula, one built by analogy with a form of IrGa₂, in space group Cmcm."]}, "run_times": {"this_property": ["Our DFT code, r²SCAN single point with electric field gradients (12 atoms, 1,056 k-points): 43 s on 4 vCPUs (Intel Xeon).", "Our DFT code, r²SCAN single point with electric field gradients on a coarser k-mesh as a check (12 atoms, 490 k-points): 28 s on 4 vCPUs (Intel Xeon).", "Our DFT code, r²SCAN single point (12 atoms, 490 k-points): 20 s on 4 vCPUs (AMD EPYC).", "Together these used 6.1 vCPU-minutes."]}}